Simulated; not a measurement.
{"formula": "BaAg2SiO4", "space_group": "I222", "property": "electric field gradients and quadrupole couplings", "method": {"name": "r²SCAN", "program": "dft", "known_error": "In our tests on 74 crystals, 83 quadrupole couplings of various elements lay typically 10% from the measured ones, and within 25% four times in five, though small ones can be far off."}, "notes": ["The gradients are for atoms at rest. Vzz is the tensor's principal value of largest size. A coupling is the size of eQVzz/h, for the isotope's tabulated quadrupole moment Q (Stone, IAEA, INDC(NDS)-0833, 2021).", "The remaining notes are on the crystal's structure and ground state.", "r²SCAN puts Cu's and Ag's filled d levels too high, so such a compound's gap is typically 0.8 to 1.5 eV too narrow, and can close."], "structure": {"cell": {"a": 5.806, "b": 5.865, "c": 6.916}, "sites": [["Ag", "4i", 0, 0, 0.2753], ["Ba", "2b", 0.5, 0, 0], ["Si", "2d", 0, 0.5, 0], ["O", "8k", 0.163, 0.3361, 0.8636]], "relaxed_in": "r²SCAN", "starting_structure": "a calculated one from the Open Quantum Materials Database"}, "values": {"sites": {"Ag": {"Vzz_1e21_V_per_m2": 13.1, "asymmetry": 0.6}, "Ba": {"Vzz_1e21_V_per_m2": -9.65, "asymmetry": 0.13, "isotope": "137Ba", "quadrupole_coupling_size_MHz": 55.1, "highest_NQR_line_MHz": 27.6}, "Si": {"Vzz_1e21_V_per_m2": -0.142, "asymmetry": 0.26}, "O": {"Vzz_1e21_V_per_m2": -4.76, "asymmetry": 0.42, "Vzz_axis": "at 90° to its shortest bond (to Si)", "isotope": "17O", "quadrupole_coupling_size_MHz": 2.95, "highest_NQR_line_MHz": 0.856}}}, "ground_state": {"method": "r²SCAN", "program": "dft", "energy_above_hull_meV_per_atom": 65, "magnetic_order": "none"}, "notes_on_the_results": {"notes": ["By Löwdin's projections, O's p orbital along the axis of Vzz holds 1.78 electrons, and the two across it 1.68 each on average. These counts move charge from anions to cations, so they compare only between sites with like neighbours, and to about 0.03 electron. In our tests an imbalance of under 0.2 electron followed the gradient poorly."]}, "run_times": {"this_property": ["r²SCAN single point with electric field gradients (8 atoms, 7×7×7 k-mesh): 13 s on 4 vCPUs (AMD EPYC).", "r²SCAN single point (8 atoms, 7×7×7 k-mesh): 19 s on 4 vCPUs (AMD EPYC).", "Together these used 2.1 vCPU-minutes."]}}